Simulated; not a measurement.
{"formula": "ScMgAu2Zn2", "space_group": "P-3m1", "property": "surface energy and work function", "of": {"face": "(1 0 -1 0)", "termination": "AuZn, with ScMg at 1.28 Å beneath it as cut"}, "method": {"name": "r²SCAN on a slab", "program": "dft", "known_error": "In our r²SCAN tests, work functions were 0.2 eV too low on average and up to 0.7 (37 faces of 16 crystals), and five elements' mean surface energies within 21% of measurement; compounds' are untested."}, "notes": ["The surface stress is rough: in our test on one face of a metal, it went from 0.8 to 1.9 N/m with the mesh and the thickness.", "The slab is bare and stoichiometric. A learned potential (PET-OMat) chose its cut and starting positions, from which r²SCAN relaxed it, with its middle held. A reconstruction may have been missed, and no other thickness was tried.", "The values leave out spin–orbit coupling."], "values": {"surface_energy_J_per_m2": 1.5, "work_function_eV": 4.41, "tensile_surface_stress_averaged_over_directions_N_per_m": 0.6, "outer_atoms_move_out_from_slab_middle_A": {"Zn": 0.01, "Au": -0.12}}, "structure": {"cell": {"a": 4.439, "c": 6.154}, "sites": [["Sc", "1a", 0, 0, 0], ["Mg", "1b", 0, 0, 0.5], ["Au", "2d", "1/3", "2/3", 0.2509], ["Zn", "2d", "1/3", "2/3", 0.7387]], "relaxed_in": "r²SCAN", "starting_structure": "a calculated one from the Alexandria database", "slab": {"atoms": 24, "thickness_A": 15.4, "surface_cell": {"a": 4.44, "b": 6.15, "gamma": 90.0}}}, "ground_state": {"method": "r²SCAN", "program": "dft", "energy_above_hull_meV_per_atom": 5, "magnetic_order": "none"}, "notes_on_the_results": {"notes": ["The cut breaks 14.6 Au–Zn (2.56 Å), 7.3 Mg–Au (2.99 Å), 7.3 Mg–Zn (2.95 Å), 7.3 Sc–Au (2.99 Å) and 7.3 Sc–Zn (3.03 Å) bonds per nm², for the two new faces together.", "Another cut of this face gives 1.42 J/m², as the mean of its two sides."]}, "run_times": {"this_property": ["The learned potential PET-OMat, first guess at the structure, which DFT may not use (6 atoms): 9 s on 4 vCPUs (AMD EPYC).", "The learned potential PET-OMat, screening and relaxations of candidate slabs, 3 runs (at most 112 atoms): from 50 s (1 face) to 4.3 min (13 faces) on 16 vCPUs, summing to 5.9 min.", "r²SCAN relaxation in a fixed cell, 7 runs (cell with vacuum): from 20 s (18 atoms, 81 k-points, 4 steps) to 99 s (60 atoms, 27 k-points, 5 steps) on 16 vCPUs (AMD EPYC), summing to 7.0 min.", "r²SCAN single point, 10 runs: from 15 s (18 atoms, 169 k-points, cell with vacuum) to 90 s (60 atoms, 52 k-points, cell with vacuum) on 16 vCPUs (AMD EPYC), summing to 8.2 min.", "r²SCAN single point, 3 runs (6 atoms): from 32 s (1,859 k-points) to 2.2 min (2,080 k-points) on 4 vCPUs (Intel Xeon), summing to 4.9 min.", "Together these used 6.0 vCPU-hours.", "These runs were for 7 cuts of its faces together."]}}